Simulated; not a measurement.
{"material": "amorphous Al₃₉Ta₃₆Ti₂₅ oxide", "nominal_atomic_percent": {"Al": 13.07, "O": 66.5, "Ta": 12.06, "Ti": 8.38}, "how_its_cells_were_made": "The learned potential PET-MAD-S 1.6 cooled 6 melts of about 100 atoms (starting temperature 3400 to 4400 K) at 75 to 97 K/ps, with its pressure corrected to DFT's, to 45% of their starting temperature, and then to 300 K in a few ps. VASP, in r²SCAN+rVV10 without spin, then relaxed each glass's atoms and volume at 0 K. Springs kept the hot anions from pairing. So fast a quench leaves more disorder than a real glass has, and the composition may really crystallise or unmix.", "cell": "Number 6 of 6. One cell's values scatter about the glass's.", "atoms_in_the_cell": {"Al": 12, "O": 64, "Ta": 12, "Ti": 8}, "structure": {"method": "A learned potential's quench, last relaxed in r²SCAN+rVV10 by our DFT code.", "cubic_cell_side_angstrom": 10.499, "positions_angstrom": {"Al": [[2.11, 1.3, 4.98], [2.59, 6.64, 3.46], [0.48, 2.72, 6.91], [9.46, 1.85, 1.29], [7.12, 7.82, 8.9], [3.76, 9.42, 4.19], [3.03, 7.99, 0.82], [5.87, 6.13, 0.54], [0.29, 7.66, 5.72], [3.31, 1.11, 7.7], [8.94, 5.93, 4.06], [5.49, 6.93, 3.65]], "O": [[3.47, 2.19, 4.26], [1.84, 8.69, 10.19], [0.1, 9.59, 8.72], [9.64, 6.21, 8.71], [6.73, 9.07, 10.02], [1.72, 3.17, 2.54], [5.08, 0.11, 4.05], [6.24, 2.74, 8.79], [1.81, 6.26, 9.59], [10.46, 5.27, 3.36], [5.86, 6.11, 2.22], [7.0, 1.65, 3.82], [3.92, 7.83, 3.41], [4.87, 3.52, 6.24], [0.64, 9.01, 2.14], [3.49, 2.17, 9.05], [10.45, 2.9, 0.3], [8.93, 10.13, 3.77], [7.8, 0.61, 8.57], [3.3, 5.04, 3.26], [9.33, 3.7, 6.67], [5.44, 3.49, 3.78], [1.25, 7.34, 4.32], [3.84, 5.6, 7.76], [0.44, 1.47, 4.4], [10.18, 5.63, 0.75], [5.74, 7.88, 7.83], [7.06, 2.29, 6.25], [9.71, 1.43, 7.3], [5.15, 6.11, 5.15], [1.08, 7.49, 7.25], [4.31, 7.02, 0.07], [0.29, 0.8, 1.95], [6.85, 10.02, 2.01], [6.78, 10.03, 6.03], [1.64, 0.77, 10.18], [5.44, 0.99, 10.46], [7.77, 4.68, 3.93], [1.9, 1.42, 6.72], [8.39, 8.41, 7.89], [7.72, 4.52, 1.18], [2.19, 10.19, 4.23], [7.33, 6.51, 10.06], [7.66, 1.99, 1.15], [10.16, 9.33, 5.89], [5.32, 4.84, 9.92], [9.97, 8.09, 0.24], [1.11, 3.3, 8.46], [3.06, 4.08, 0.03], [7.09, 5.4, 7.18], [5.39, 3.33, 1.52], [3.66, 9.58, 1.28], [3.46, 1.9, 1.16], [9.22, 2.82, 2.84], [9.01, 7.29, 2.96], [4.01, 8.85, 5.87], [6.63, 8.19, 4.03], [8.55, 3.9, 8.98], [2.01, 6.88, 1.8], [9.42, 6.44, 5.71], [4.57, 0.95, 6.5], [9.17, 0.23, 0.28], [1.07, 3.6, 5.44], [3.95, 10.14, 8.54]], "Ta": [[5.2, 9.48, 7.06], [7.17, 3.36, 2.68], [7.16, 0.17, 0.3], [9.31, 9.99, 7.46], [3.72, 3.33, 2.69], [0.59, 7.54, 9.02], [5.49, 2.04, 5.14], [0.0, 7.1, 1.88], [7.94, 2.42, 7.87], [0.35, 3.44, 3.71], [4.91, 2.95, 10.13], [7.03, 9.98, 3.93]], "Ti": [[0.22, 10.31, 3.51], [3.52, 0.36, 0.08], [8.86, 5.35, 7.22], [5.26, 5.23, 6.64], [3.51, 5.62, 9.5], [8.69, 5.15, 10.32], [0.39, 9.94, 0.44], [1.57, 2.78, 10.06]]}}, "density": {"method": "The volume that VASP's r²SCAN+rVV10 gave after the learned potential's quench.", "known_error": "It was 4% from the measured density (root mean square) in 45 oxide glasses and dense films.", "g_per_cm3": 5.6}, "thermal_conductivity": {"method": "Calculated by the harmonic theory of Allen and Feldman, in r²SCAN+rVV10 without spin, by our plane-wave PAW DFT code. That relaxed the cell's atoms again at its volume, to 0.003 eV/Å, and found its force constants by perturbation theory, at 500 eV and Γ. They were interpolated to 4×4×4 wavevectors, with the long-ranged forces of the Born charges. A mode's diffusivity sums its couplings to the others by the heat flux, and we gave that sum's delta function a Gaussian's standard deviation of 1.3 meV, which is four spacings of the lower half of the modes. The modes have Bose–Einstein statistics, and the structure is frozen at every temperature. Anharmonicity, the long free paths of sound waves, any electrons' heat and a film's interfaces are left out.", "known_error": "It usually reads low, and it failed its check on films. For about 55 bulk oxide glasses at room temperature, it gave a median 0.8 of the measured value, and 0.65 to 1.1 for eight in ten. About a quarter of those were measured as diffusivities, which we multiplied by our own heat capacities. For 19 oxide and nitride films the median was 0.8 too, but that range was 0.5 to 1.6, and it predicted the changes between one laboratory's films no better than assuming none. In–Zn and In–Ga–Zn oxides read 0.45 to 0.75, and no oxide of Hf or Zr could be checked. Other temperatures are nearly unchecked, and the cold values can be much lower still, as Si₃N₄'s was at 100 K.", "at_300_k_w_per_m_k": 0.935, "along_x_y_and_z_at_300_k_w_per_m_k": [0.937, 0.893, 0.974], "by_temperature_w_per_m_k": {"100 K": 0.425, "150 K": 0.615, "200 K": 0.755, "250 K": 0.858, "300 K": 0.935, "400 K": 1.04, "500 K": 1.1, "600 K": 1.13}}, "dielectric_response": {"method": "Perturbation theory in r²SCAN+rVV10 by our DFT code, on a shifted 2×2×2 mesh, with the ions' part from the harmonic modes at Γ. One soft mode can dominate that part in a cell.", "known_error": "These weren't themselves checked against measurements. In 356 oxide cells both constants were a median 2% above those of a method in VASP, whose static constant erred by about 25% against measured oxides. That one was 1.6 to 1.8 times too high for five of nine films with much La or Zr, and only 0.4 to 0.6 of the four highest measured constants, those of Nb₂O₅, SrTa₂O₆, LaLuO₃ and a bismuth borate.", "electronic_dielectric_constant": 4.13, "static_dielectric_constant": 18.1, "mean_born_charges_e": {"Al": 3.14, "O": -2.29, "Ta": 5.9, "Ti": 4.72}}, "run_times": ["r²SCAN+rVV10 relaxation, perturbation theory with a field and Allen–Feldman sums in our DFT code (96 atoms): 437 s on 16 vCPUs (AMD EPYC)."]}